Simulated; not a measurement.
{"fragment": "SiH4", "formula": "SiH4", "covered_by": "Ni*, 15 in the cell, or 13.0 a nm²", "face": "NiSi₂(111)", "about": "Part of a network of reactions for the thermal atomic layer deposition of NiSi2 on itself. The slab was cut from the crystal at rev-vdW-DF2's lattice (a = 5.437 Å), and is 10.9 Å thick, with its lowest 50% of atoms held and Si outermost. In rev-vdW-DF2 it had the lowest surface energy of 18 endings of 9 low-index faces that aren't polar, each in its smallest cell, at chemical potentials midway between those of the film's equilibria with its two neighbouring solids. In rev-vdW-DF2's tests of this slab with Cl, CO and an adatom, a finer k-mesh than the energies' moved an energy of adsorption by up to 0.02 eV (2.5%), a wider cell (where the site was the same) by 0.009 eV (1.1%), and more held layers by 0.01 eV (1.2%), where the percentages are of those energies' mean size.", "method": "Plane-wave PAW DFT in our DFT code. rev-vdW-DF2 made the structures and vibrations, from starts that learned potentials proposed, and r²SCAN+rVV10, optB88-vdW and RPBE are single points on those structures. optB88-vdW is close kin to rev-vdW-DF2, so their agreement shows little. RPBE has no dispersion, so it binds large fragments too weakly, to the slab and to each other. A star marks what is adsorbed. Energies are electronic, with no zero-point energy unless they say so. PET-MAD ran with D3 dispersion. The slab is Ni36Si72, with its lowest 54 atoms held, in a cell of 1.15 nm² by 30 Å, with a dipole correction. Its k-mesh is 2×2 shifted for structures and 3×3 shifted for energies, which are extrapolated from a Gaussian smearing of 0.2 eV. Each energy had a search for lower electronic states. rev-vdW-DF2's also tested for a magnet, and the other methods have spin only where it found one. But r²SCAN+rVV10, which favours magnets, was tried with spin on this layer in any case. In a bond or a structure the slab's atoms are marked (s) and the layer's (l), and z is from the slab's highest atom under the layer alone. Atoms count as bonded within 1.22 times the sum of their covalent radii plus 0.1 Å, and hollows of different stacking aren't told apart. Wavenumbers are with the slab held still, so by the reduced mass the stretch of a bond to one of its atoms is too low, by up to about half where that atom is much the lighter. The layer is held still too, so the stretch of a heavy atom's bond to one of its light atoms can be several times too low. The layer serves as the surface. Its atoms stay near their places in the lowest arrangement found in which all touch the slab, and none of the slab's moves by over about 1.8 Å. Each energy is taken against that layer alone. Whatever the equation names is added to the whole layer. Whether such a layer would form, or last at a process's temperature, isn't tested here.", "the_layer_alone_in_rev-vdW-DF2": {"copies_by_their_bonds": {"Ni to 3 Ni and 4 Si": 9, "Ni to 1 Ni and 3 Si": 6}, "contacts_of_bonding_length_between_copies": {"Ni–Ni": 18}, "it_rebuilds_the_face": "It moves atoms of the slab by up to about 1.3 Å."}, "known_errors": ["Against 9 binding energies of H, O and small molecules on Ru, Rh and Ir, derived from measurements, the mean absolute error was 0.33 eV (29% of the mean size) in rev-vdW-DF2, 0.49 (43%) in r²SCAN+rVV10, 0.33 (29%) in optB88-vdW and 0.29 (25%) in RPBE. In rev-vdW-DF2, all of them were too strong. RPBE's error is mostly that of NH₃ and two alkanes, which it binds too weakly or not at all. In rev-vdW-DF2, 7 differences between them of over 0.2 eV (0.61 on average) were 25% off, and 100% had the right sign. So rev-vdW-DF2 missed our pass mark (0.2 eV and 25%, with differences under 50% off and 85% right in sign). Trends between faces are barely tested. No measured case had a halogen, a precursor or a large ligand, or was on Mo or a compound.", "That check is of clean faces. Among spectators only two values were checked, water's binding among O on Ru and CO's barrier to burning among O on Rh (with 0.44 of a layer, against the measured 0.5), and the mean absolute error was 0.18 eV (20% of the mean size) in rev-vdW-DF2, 0.33 (37%) in r²SCAN+rVV10, 0.18 (21%) in optB88-vdW and 0.27 (30%) in RPBE. These are too few for a pass.", "A lower arrangement may exist. A fragment that is no step's reactant has seldom had such a start.", "Of 161 random states and tops on covered faces, a search twice as long from another seed found one lower by over 0.1 eV for 29 (18%), by 1.12 eV at most, and only a higher one for 25. It found one for 1 of the 2 that had none.", "In 14 random cases with no spin in the narrower cells, VASP's r²SCAN+rVV10 gave the saddles' heights over their two ends within 0.008 eV of this program's on average (1.0% of their mean size), and 0.04 eV at worst."], "search": "The learned potential PET-MAD relaxed 32 starts, and then 16 changes to the lowest. The starts brought the free molecule down onto the layer, and as that could bond its centre to the surface, 24 more were docked. Another learned potential relaxed the lowest again, with more starts. DFT relaxed 3 of the proposed structures.", "reaction": "SiH4(g) → SiH4*", "its_energy_eV": {"covered": {"rev-vdW-DF2": -1.53, "r²SCAN+rVV10": -1.91, "optB88-vdW": -1.33, "RPBE": -0.96, "range": "0.95 eV, 66% of their mean size (0.58 eV without RPBE)", "signs": "agree"}, "clean": {"rev-vdW-DF2": -0.21, "r²SCAN+rVV10": -0.2, "optB88-vdW": -0.26, "RPBE": 0.09}}, "rise_from_the_clean_face_eV": {"rev-vdW-DF2": -1.33, "r²SCAN+rVV10": -1.71, "optB88-vdW": -1.08, "RPBE": -1.06, "range": "0.65 eV, 50% of their mean size (0.63 eV without RPBE)", "signs": "agree"}, "in_rev-vdW-DF2": {"bonded": "Si to 2 Ni and 1 Si; H to 1 Ni (×2)", "bonded_on_the_clean_face": "no bond to the slab", "bonds_to_the_slab_Å": {"Si1–Ni(l)": [2.36, 2.36], "Si1–Si(s)": [2.85], "H2–Ni(l)": [1.52], "H4–Ni(l)": [1.52]}, "own_bonds_Å": {"Si1–H2": 1.82, "Si1–H3": 1.5, "Si1–H4": 1.81, "Si1–H5": 1.49}, "bader_charge_e": 0.04, "bader_charges_e": {"Si1": 1.98, "H2": -0.33, "H3": -0.63, "H4": -0.34, "H5": -0.64}, "work_function_eV": {"the_layer_alone": 5.04, "with_it": 5.09}, "wavenumbers_cm-1": "86 162 223 234 351 492 576 788 844 860 880 1786 1805 2120 2140", "structure_Å": "Si1 0.00 0.00 2.20; H2 0.99 -1.53 2.18; H3 1.01 0.58 3.13; H4 -0.83 1.61 2.18; H5 -1.09 -0.63 2.99; Si(s) 1.00 0.58 -0.41; Ni(l) 1.00 -1.48 0.66; Ni(l) -0.79 1.61 0.66"}, "notes": ["SiH4* is bound differently on the clean face (no bond to the slab), so the two faces' values are of unlike states."], "run_times": ["a search for a fragment's layers with the learned potential PET-MAD (135 atoms): 3,081 s on 16 vCPUs (AMD EPYC).", "anneals by molecular dynamics, and relaxations with a learned potential, and not DFT (123 atoms): 106 s on one shared H100.", "relaxations with a learned potential, and not DFT, 2 runs (123 to 128 atoms): 2 to 15 s each on one shared H100.", "rev-vdW-DF2 relaxation of a slab in our DFT code, 7 runs (123 to 128 atoms): 102 to 472 s each on 16 vCPUs (AMD EPYC, Intel Xeon).", "rev-vdW-DF2 single point on a slab in our DFT code, with a search for lower electronic states, 4 runs (123 to 128 atoms): 38 to 740 s each on 16 vCPUs (AMD EPYC, Intel Xeon).", "a search for a fragment's poses with the learned potential PET-MAD (128 atoms): 386 s on 16 vCPUs (Intel Xeon).", "r²SCAN+rVV10 single point on a slab in our DFT code, with a search for lower electronic states, 2 runs (123 to 128 atoms): 194 to 463 s each on 16 vCPUs (AMD EPYC, Intel Xeon).", "optB88-vdW single point on a slab in our DFT code, with a search for lower electronic states, 2 runs (123 to 128 atoms): 155 to 162 s each on 16 vCPUs (Intel Xeon).", "RPBE single point on a slab in our DFT code, with a search for lower electronic states, 2 runs (123 to 128 atoms): 66 to 75 s each on 16 vCPUs (AMD EPYC, Intel Xeon).", "r²SCAN+rVV10 single point on a slab in our DFT code, with a search for lower electronic states, 2 runs (123 to 128 atoms): 309 to 383 s each on 32 vCPUs (AMD EPYC).", "rev-vdW-DF2 force constants of an adsorbate by finite differences in our DFT code (128 atoms): 541 s on 16 vCPUs (AMD EPYC)."]}